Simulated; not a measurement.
{"what": "The passage of one Sn atom through monolayer h-BN with a four-atom hole (one N and its three neighbours) whose 6 rim atoms are replaced by O.", "series": ["Metals through monolayer h-BN with a four-atom hole (one N and its three neighbours) whose 6 rim atoms are replaced by O (the metal changes)", "Sn through openings in monolayer h-BN (the opening changes)"], "method": "Plane-wave PAW DFT in our DFT code, with a smooth cutoff about 540 eV, Gaussian smearing of 0.01 eV, a dipole correction and a search for lower electronic states at each minimum and top. Structures, and every value that names no other method, are from r²SCAN+rVV10 on Γ alone, at its own lattice constant. The values of HSE06+rVV10, rev-vdW-DF2, RPBE are single points at those structures, and not their own minima or saddles. HSE06's rVV10 has our DFT code's own fitted damping. RPBE has no dispersion. The periodic cell is neutral, with one guest, and the sheet free-standing, with no substrate, metal film or field. Energies are static, with no zero-point or thermal terms, and with collinear spin and no spin–orbit coupling.", "search": "The learned potential PET-MAD-S 1.6 proposed the structures: it dropped the atom on up to ten spots of each face (or of one, where they're alike) and put it at 16 random places in the sheet, all within 3.1 Å of the defect's middle, and relaxed 1 way through, of which 1 had its minima relaxed in DFT. The minima and tops given here were then relaxed in r²SCAN+rVV10, with every atom free and the cell fixed, the tops by a climbing elastic band. The atom was also dropped into the widest channel in r²SCAN+rVV10 itself. The path is the lowest over all those hops, which may be joined through copies by symmetry. Hops that looked far lower than the highest weren't climbed. No path was tried on which the atom stays behind in place of one of the sheet's, so a lower route may exist.", "lab_check": "The barriers are unchecked, as we found no measured one for a metal's passage through a known opening. Against related measurements, mostly on supported sheets or bulk crystals, r²SCAN+rVV10 missed two of our marks. Taking a top under the free atom's energy plus 0.3 eV as passable, it gave 4 of 5 reported outcomes (3 of them inferred with DFT's help), but not the only one that was blocked, Au at bilayer silica. For K on graphene it gave a binding 46% (0.46 eV) stronger, and a height just over 7% lower, than those on graphite, against marks of 25% and 7%. It met our marks on 6 bond lengths in graphene's holes (1.2% off on average; 4 are EXAFS fits of N-doped carbon powders) and on adatoms' sites and magnetism (5 of 6 right, but not Co's site).", "known_errors": "The search can miss a lower path or minimum. A second one, with other random starts and twice the effort, moved 5 of 58 random cases' barriers by over 0.1 eV: one down by 0.4 eV (53%), and four up by 8 to 14%. Another learned potential led DFT to a barrier over 0.1 eV lower in 2 of 27 (by 4 to 5%), and to such a deeper minimum in 1 of 28 (by 7% of its binding). Cells about twice as large moved 10 barriers by 0.05 eV on average (1.5% of their mean, but 45% of the smallest), and their binding energies by up to 7%, though the cases that depend most on the k-mesh weren't among them. In 4 cases VASP, on the same structures, differed by up to 0.02 eV in the barrier (at most 8%) and up to 0.13 eV in the binding energy (29% of that one).", "definitions": "A minimum counts if the guest has pulled none of the sheet's atoms from its place and lies within 3.9 Å of the defect's axis, or else only where no other was found. A landing is the lowest such one that an atom dropped from that side relaxed into, which can lie within the sheet, or at which the proposed paths stopped at over 0.5 Å from the middle on that side, if the way from there has the same top. A barrier is the path's top over that landing, so it leaves out the energy to get away again afterwards. The binding energy is the free atom's and the empty sheet's, less that of the deepest minimum that counts, which needn't lie on the path. A height is over the sheet's middle plane, as that lies about the atom. The solid metal is β-Sn.", "empty_sheet": {"cell": "B33O6N29", "unstrained_lattice_constant_A": 2.499, "faces_are_alike": true, "widest_straight_channel_radius_to_the_nuclei_A": 2.56, "buckling_A": 0.01, "cell_moment_muB": {"r²SCAN+rVV10": 0.0, "HSE06+rVV10": 0.0, "rev-vdW-DF2": 0.0, "RPBE": 0.0}, "highest_filled_and_lowest_empty_level_from_the_upper_vacuum_eV": {"r²SCAN+rVV10": [-6.24, -0.85], "HSE06+rVV10": [-6.8, -1.04]}, "about": "This is the lowest form that was found from starts near the plain cut. One whose atoms have hopped to other sites could be lower.", "largest_move_as_the_opening_relaxed_A": 0.1}, "free_atom_moment_muB": {"r²SCAN+rVV10": 2.0, "HSE06+rVV10": 2.0, "rev-vdW-DF2": 2.0, "RPBE": 2.0}, "outcome": "In r²SCAN+rVV10 the cell's moment is 2 μB at the upper landing and 0 at the top, so the barrier assumes that the spin changes freely on the way.", "energies": {"barrier_from_above_eV": {"r²SCAN+rVV10": 1.26, "HSE06+rVV10": 1.24, "rev-vdW-DF2": 1.15, "RPBE": 1.61}, "binding_energy_eV": {"r²SCAN+rVV10": 0.57, "HSE06+rVV10": 0.52, "rev-vdW-DF2": 0.51, "RPBE": 0.06}, "top_over_the_free_atom_eV": {"r²SCAN+rVV10": 0.7, "HSE06+rVV10": 0.72, "rev-vdW-DF2": 0.64, "RPBE": 1.54}, "deepest_minimum_over_the_solid_metal_eV": {"r²SCAN+rVV10": 2.82}, "top_over_the_solid_metal_eV": {"r²SCAN+rVV10": 4.09}, "deepest_minimum_over_an_adatom_on_the_perfect_sheet_eV": {"r²SCAN+rVV10": -0.01, "HSE06+rVV10": 0.02, "rev-vdW-DF2": 0.01, "RPBE": -0.02}, "top_over_an_adatom_on_the_perfect_sheet_eV": {"r²SCAN+rVV10": 1.25, "HSE06+rVV10": 1.26, "rev-vdW-DF2": 1.15, "RPBE": 1.59}}, "agreement": {"barrier_from_above": "The 4 functionals span 0.46 eV (37% of r²SCAN+rVV10's value), and agree on the sign.", "binding_energy": "The 4 functionals span 0.51 eV (89% of r²SCAN+rVV10's value), and agree on the sign.", "top_over_the_free_atom": "The 4 functionals span 0.90 eV (129% of r²SCAN+rVV10's value), and agree on the sign."}, "rates": {"about": "log₁₀ of the passages a second of an atom at the upper landing, by Arrhenius's law with an assumed, and not calculated, attempt frequency of 10¹³ per second. It leaves out getting away on the far side, and the atom's leaving by easier ways.", "at_100_C": {"r²SCAN+rVV10": -4.0, "HSE06+rVV10": -3.7, "rev-vdW-DF2": -2.5, "RPBE": -8.7, "spread_in_decades": 6.2}, "at_400_C": {"r²SCAN+rVV10": 3.6, "HSE06+rVV10": 3.7, "rev-vdW-DF2": 4.4, "RPBE": 0.9, "spread_in_decades": 3.4}}, "landing_from_above": {"height_A": 2.45, "nearest_neighbours_A": {"O": [2.62]}, "guest_hirshfeld_moment_muB": 1.73, "guest_bader_charge_e": 0.05, "largest_move_of_a_sheet_atom_A": 0.15, "cell_moment_muB": {"r²SCAN+rVV10": 2.0, "HSE06+rVV10": 2.0, "rev-vdW-DF2": 2.0, "RPBE": 2.0}, "highest_filled_and_lowest_empty_level_from_the_upper_vacuum_eV": {"r²SCAN+rVV10": [-3.71, -2.3], "HSE06+rVV10": [-3.94, -2.07]}}, "top_of_the_path": {"height_A": 0.77, "nearest_neighbours_A": {"O": [2.66, 2.66, 2.69, 2.69, 2.83, 2.83], "B": [2.95]}, "guest_hirshfeld_moment_muB": 0.09, "guest_bader_charge_e": 0.15, "largest_move_of_a_sheet_atom_A": 0.44, "cell_moment_muB": {"r²SCAN+rVV10": 0.0, "HSE06+rVV10": 0.0, "rev-vdW-DF2": 0.0, "RPBE": 0.0}, "highest_filled_and_lowest_empty_level_from_the_upper_vacuum_eV": {"r²SCAN+rVV10": [-2.14, -1.44], "HSE06+rVV10": [-2.32, -1.55]}, "energy_of_bending_the_sheet_alone_eV": 0.2}, "path": {"about": "From above to below, in r²SCAN+rVV10. Energies count from the landing from above, and the images' include the smearing's entropy.", "steps": [{"minimum_eV": 0.0, "height_A": 2.45, "nearest_neighbours_A": {"O": [2.62]}}, {"hop": "climbed", "top_eV": 1.26, "images_height_A": [2.45, 2.37, 1.93, 0.77, 0.07, 0.05], "images_eV": [0.0, 0.01, 0.26, 1.26, 1.0, 0.99], "images_cell_moment_muB": [2.0, 2.0, 2.0, 0.0, 0.0, 0.0]}, {"minimum_eV": 0.99, "height_A": 0.05, "nearest_neighbours_A": {"O": [2.59, 2.59, 2.59, 2.59, 2.59, 2.59], "B": [2.98, 2.98, 2.98]}}, {"hop": "climbed", "top_eV": 1.26, "images_height_A": [0.05, -0.03, -0.77, -1.88, -2.34, -2.45], "images_eV": [0.99, 1.0, 1.26, 0.3, 0.03, 0.0], "images_cell_moment_muB": [0.0, 0.0, 0.0, 2.0, 2.0, 2.0]}, {"minimum_eV": 0.0, "height_A": -2.45, "nearest_neighbours_A": {"O": [2.62]}}], "crosses_this_far_from_the_axis_A": 0.0}, "structures": {"about": "Cartesian positions in Å, from r²SCAN+rVV10, of the guest and of 24 of the sheet's atoms about its way.", "cell": [[14.996, 0.0, 0.0], [-7.498, 12.987, 0.0], [0.0, 0.0, 14.0]], "empty": ["B -2.44 2.88 0.00", "O -1.20 2.26 0.00", "N -2.49 4.33 0.00", "B 1.28 -3.55 0.00", "O 1.35 -2.17 0.00", "O 2.56 -0.09 0.00", "B 0.00 2.93 0.00", "O 1.20 2.26 0.00", "N 0.00 4.36 0.00", "B 2.53 -1.46 0.00", "N 3.78 -2.18 0.00", "B 3.71 0.67 0.00", "N 4.99 -0.01 0.00", "B 2.44 2.88 0.00", "N 3.68 2.13 0.00", "N 2.49 4.33 0.00", "N -3.78 -2.18 0.00", "B -3.71 0.67 0.00", "O -2.56 -0.09 0.00", "N -3.68 2.13 0.00", "B -1.28 -3.55 0.00", "N 0.00 -4.25 0.00", "B -2.53 -1.46 0.00", "O -1.35 -2.17 0.00"], "landing_from_above": ["Sn 1.03 1.04 2.47", "B -2.44 2.88 0.02", "O -1.20 2.26 0.05", "N -2.49 4.33 0.01", "B 1.28 -3.55 -0.05", "O 1.35 -2.17 -0.09", "O 2.56 -0.08 -0.10", "B -0.02 2.94 0.08", "O 1.20 2.25 0.15", "N 0.00 4.36 0.02", "B 2.53 -1.47 -0.07", "N 3.78 -2.18 -0.03", "B 3.72 0.67 -0.04", "N 5.00 -0.01 -0.02", "B 2.45 2.88 0.06", "N 3.69 2.13 0.00", "N 2.49 4.32 0.02", "N -3.78 -2.18 0.01", "B -3.71 0.67 0.00", "O -2.55 -0.09 -0.02", "N -3.69 2.13 0.01", "B -1.28 -3.55 -0.02", "N 0.00 -4.25 -0.04", "B -2.53 -1.46 -0.01", "O -1.35 -2.17 -0.03"], "top_of_the_path": ["Sn 0.00 0.23 0.77", "B -2.45 2.90 -0.20", "O -1.22 2.30 -0.44", "N -2.49 4.34 -0.12", "B 1.29 -3.57 0.22", "O 1.39 -2.19 0.31", "O 2.58 -0.10 0.22", "B 0.00 2.97 -0.34", "O 1.22 2.30 -0.44", "N 0.00 4.38 -0.20", "B 2.56 -1.49 0.19", "N 3.79 -2.19 0.05", "B 3.73 0.68 0.04", "N 5.00 -0.01 0.00", "B 2.45 2.90 -0.20", "N 3.68 2.13 -0.07", "N 2.49 4.34 -0.12", "N -3.79 -2.19 0.06", "B -3.73 0.68 0.04", "O -2.58 -0.10 0.22", "N -3.68 2.13 -0.07", "B -1.29 -3.57 0.22", "N 0.00 -4.26 0.22", "B -2.56 -1.49 0.19", "O -1.39 -2.19 0.31"]}, "run_times": ["relaxation with r²SCAN+rVV10 in our DFT code (2 atoms): 4 s on 8 vCPUs (AMD EPYC).", "starting structures, relaxed by the learned potential PET-MAD-S 1.6 (68 atoms): 58 s on 4 vCPUs (AMD EPYC).", "r²SCAN+rVV10 relaxations in our DFT code, with searches for lower electronic states, 8 runs (68 to 69 atoms): 30 to 256 s each on 16 vCPUs (AMD EPYC, Intel Xeon).", "a search for resting places and paths, by the learned potential PET-MAD-S 1.6 (69 atoms): 128 s on 8 vCPUs (AMD EPYC).", "r²SCAN+rVV10 climbing elastic band in our DFT code, with a search for lower electronic states at its top, 2 runs (69 atoms): 733 to 2,024 s each on 16 vCPUs (AMD EPYC, Intel Xeon).", "single points in our DFT code, with searches for lower electronic states, by r²SCAN+rVV10, rev-vdW-DF2, RPBE, 4 runs (1 to 69 atoms): 61 to 248 s each on 16 vCPUs (AMD EPYC, Intel Xeon).", "HSE06+rVV10 single point in our DFT code, started from r²SCAN+rVV10's, with searches for lower electronic states, 3 runs (68 to 69 atoms): 20 to 29 s each on one H100.", "single points in our DFT code, with searches for lower electronic states, by r²SCAN+rVV10 (68 atoms): 28 s on 16 vCPUs (AMD EPYC).", "HSE06+rVV10 single point in our DFT code, started from r²SCAN+rVV10's, with searches for lower electronic states (1 atoms): 38 s on one H200.", "r²SCAN+rVV10 relaxation of the solid metal in our DFT code (2 atoms): 47 s on 8 vCPUs (AMD EPYC)."]}